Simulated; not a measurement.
{"formula": "Sr2TiO4", "space_group": "I4/mmm", "property": "point defect", "of": {"defect": "interstitial Sr"}, "method": {"name": "HSE06 supercell at one k-point, with the atoms held where r²SCAN left them after a search in PBEsol, and corrected for its size", "program": "VASP 6.6.1, with our DFT code for the band gap and the permittivities, and pydefect 0.10.1 for the correction", "known_error": "This sort of defect wasn't checked systematically, but donors' levels deeper than 0.1 eV were 0.3 eV from measured ones on average, and anion vacancies' 0.5 eV."}, "notes": ["Charges from +2 to 0 were calculated, in a supercell of 63 atoms whose images lie 10.4 Å apart. There, at one mean-value k-point, away from Γ, VASP relaxed six defect structures with PBEsol, and then, with r²SCAN, the best at each charge that the defect held. A relaxation stops, often at its first step in the second functional, once it is predicted to gain under 4 meV more in the first or 8 meV in the second, and that gain is counted. One that runs out of steps may have up to 50 meV left. The size correction (after Kumagai and Oba) uses a static permittivity of 19 to 80 by axis.", "Only its likeliest places were calculated, so a lower one may have been missed. Only the nearest neighbours are listed, so longer bonds may be left out.", "A shallow level's depth isn't the hybrid's own, since the model takes its mass and permittivity from the study in r²SCAN. In such a compound of Ti, HSE06's gap may be too wide as well as too narrow, and the levels' depths err with it.", "The remaining notes are on the crystal's structure and ground state.", "The gap in r²SCAN is typically 20 to 30% too narrow, by our tests."], "caution": "Some of these results are doubtful; see the notes after them.", "values": {"host_band_gap_eV": 3.52, "stable_charges": [2, 1, 0], "further_charges_may_be_stable": true, "transition_levels": [{"charges": "+2/+1", "above_valence_band_eV": 3.5, "below_conduction_band_eV": 0.01, "kind": "shallow donor"}, {"charges": "+1/0", "above_valence_band_eV": 3.52, "below_conduction_band_eV": 0.0, "kind": "shallow donor"}]}, "structure": {"cell": {"a": 3.889, "c": 12.584}, "sites": [["Sr", "4e", 0, 0, 0.3547], ["Ti", "2a", 0, 0, 0], ["O", "4c", 0, 0.5, 0], ["O", "4e", 0, 0, 0.1579]], "relaxed_in": "r²SCAN", "starting_structure": "a measured one from the Crystallography Open Database"}, "ground_state": {"method": "r²SCAN", "program": "our DFT code", "energy_above_hull_meV_per_atom": 0, "magnetic_order": "none"}, "notes_on_the_results": {"notes": ["VASP then ran HSE06 on two of the defect's structures and on the perfect cell, with the atoms held. Those are the states that were stable in r²SCAN or might become so, and the hybrid hasn't tested any other charge. The valence-band top is the perfect cell's highest level, moved by r²SCAN's step from its k-point to the true top, and the gap of 3.5 eV is HSE06's by our DFT code.", "As the Fermi level rises through the gap, the defect's charge goes from +2 to +1, then 0. (+2/+1) is shallow: no deeper state of its electron was found, and a hydrogen-like model with a calculated band mass of 0.66 free-electron masses binds it by roughly 0.015 eV. (+1/0) is shallow: no deeper state of its electron was found, and a hydrogen-like model with a calculated band mass of 0.66 free-electron masses binds it by under 0.01 eV. No negative state was found to be stable in the gap.", "Counting from the valence-band top, the study from r²SCAN's energies, in the same gap, has (+2/+1) shallow, about 0.015 eV from the conduction-band bottom by a hydrogen-like model; (+1/0) shallow, under 0.01 eV from the conduction-band bottom by a hydrogen-like model.", "At a charge of +2, it has 6 O at 2.38 to 2.85 Å and 4 Sr at 2.75 Å.", "In HSE06 some of the charge is in a band at a charge of +1, so that state is left out.", "No run was made at a negative charge, since the search stops where PBEsol shows no level of the defect's own for more electrons, so such a state isn't ruled out.", "These further numbers aren't settled. A state at a charge of +1 isn't counted, since some of the charge is in a band. If it is counted, then by HSE06's own states, at +2 and +1, (+2/+1) lies 0.17 eV inside the conduction band. The energy of so spread an electron depends on the cell. At its one k-point, the perfect crystal's lowest empty level lies 0.42 eV above the conduction-band bottom, and the electron gains up to 0.15 eV by exchange with itself.", "The remaining notes are on the crystal's structure and ground state.", "Learned potentials relaxed some other structures of this formula and put them higher, and DFT didn't calculate them, so one may still be lower."]}, "run_times": {"this_property": ["Our DFT code, r²SCAN single point (7 atoms, 100 k-points): 4 s on 4 vCPUs (Intel Xeon 6975P-C).", "Our DFT code, HSE06 single point with band energies (7 atoms, 147 k-points, bands at 4 k-points): 29 s on 16 vCPUs (AMD EPYC).", "Our DFT code, r²SCAN single point with band energies (7 atoms, 243 k-points, bands at 4 k-points): 5 s on 4 vCPUs (AMD EPYC).", "Our DFT code, r²SCAN DFPT Γ-point phonons, permittivity and Born charges with their ground state (7 atoms, 147 k-points, further k-points of its own for the field's response): 22 s on 4 vCPUs (Intel Xeon 6975P-C).", "pydefect, finite-size charge corrections, 9 runs: 2 to 3 s each on 4 vCPUs (AMD EPYC), summing to 21 s.", "Its runs, timed or not, include those on the perfect crystal, and the semilocal search for the defect's structures."]}}